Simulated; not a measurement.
{"formula": "Y3AuGa3Ge2", "space_group": "P-62m", "property": "optical response and colour of a metal", "method": {"name": "r²SCAN", "program": "dft", "known_error": "In our tests on 21 metals, its reflectance near 633 nm missed the measured one by 4 percentage points in the median, but by 19 to 28 in copper, TiN and AuAl₂, and in an earlier test by 38 in VN."}, "notes": ["The spectrum is that of independent particles, without local fields or spin–orbit coupling. The free electrons' damping isn't calculated, but taken as 0.1 eV. The transitions between bands are smeared by 0.1 eV, and their lifetimes, which would smooth peaks and dips, are left out.", "A reflectance is a flat surface's at normal incidence, and the colour is that of its mirror reflection in daylight. They and ε are means over polarisations. The film is free-standing and has that mean ε, and the sunlight is AM1.5G. The sphere is far smaller than the wavelength, and a value for a range is a mean over photon energy. The dip is the lowest clear local minimum from 390 to 750 nm, and its place is only rough.", "The lowest plasmon is taken as the first energy at which ε₁ rises through zero with an ε₂ under 2, or under 5 if that zero is sharp. The strongest peak of energy loss can lie far higher. Over 8 eV ε₁ often grazes zero, so the plasmon can be many eV wide, and another zero could have counted. Its energy hasn't been tested against measurement."], "structure": {"cell": {"a": 7.077, "c": 4.234}, "sites": [["Y", "3f", 0.4112, 0, 0], ["Au", "1a", 0, 0, 0], ["Ga", "3g", 0.7578, 0, 0.5], ["Ge", "2d", "1/3", "2/3", 0.5]], "relaxed_in": "r²SCAN", "starting_structure": "a calculated one from the Alexandria database"}, "values": {"unscreened_plasma_energy_of_free_electrons_eV": 3.64, "least_unscreened_plasma_energy_over_polarisations_eV": 3.18, "polarisation_of_plasmon_and_onset": "across c", "lowest_plasmon_eV": 14.68, "interband_onset_eV": null, "reflectance_percent": {"450 nm": 60, "550 nm": 52, "633 nm": 52, "650 nm": 52}, "permittivity_at_633_nm": {"ε1": 5.1, "ε2": 22}, "dip_in_reflectance": {"wavelength_nm": 630, "reflectance_percent": 52}, "interband_ε2": {"0.5 eV": 69, "0.75 eV": 41, "1 eV": 29, "1.25 eV": 29, "1.5 eV": 25, "2 eV": 22, "3 eV": 17, "5 eV": 6.8}, "colour_CIELAB": {"L*": 78, "a*": 1, "b*": -5, "C*": 5}, "sunlight_absorbed_by_an_opaque_piece_percent": 43, "daylight_through_a_10_nm_film_percent": 18, "width_of_hyperbolic_range_eV": 0.0, "absorption_of_a_small_sphere_in_water_um2_per_um3": {"400 to 700 nm": 11, "700 to 1350 nm": 4.9}, "mean_interband_ε2_from_800_to_2500_nm": 36}, "ground_state": {"method": "r²SCAN", "program": "dft", "energy_above_hull_meV_per_atom": 67, "magnetic_order": "none"}, "notes_on_the_results": {"notes": ["The free electrons' plasma energy is 3.64 eV (3.8 across c and 3.2 along c). The plasmon is given for light polarised across c, where the crystal conducts best. That polarisation's ε₁ first rises through zero at 1.11 eV, but with an ε₂ of 30 that is too damped to count as a plasmon. The lowest zero that is sharp, or has little loss, is the plasmon at 14.68 eV.", "For light polarised across c, the ε₂ of the transitions between bands is already over 1 at 0.3 eV, the lowest energy that is looked at, so no onset is given. A clear window, in which it stays under 1 just above the plasmon, is looked for only where the plasmon lies under 5 eV.", "At 633 nm, depending on the polarisation, it reflects 54% across c and 47% along c, a contrast of 7 points.", "The absorption of a small sphere of it in water has no strong, clear peak between 0.5 and 5 eV, but rises to 72 μm² per μm³ by 5 eV. The sphere's plasmon needs ε₁ near −3.5 and a small ε₂.", "From 2.86 eV to 3.77 eV, ε₁ is negative for one polarisation and positive for another, and that is the widest of several such stretches. But to count as hyperbolic it has to be larger in size than ε₂ in both, and no such range is 0.05 eV wide. Within that stretch it comes nearest at 3.43 eV, where ε is −8.4 + 15i across c and 8.6 + 15i along c."]}, "run_times": {"this_property": ["r²SCAN single point with independent-particle optics (9 atoms, 360 k-points, 129 bands, k·p interpolation between the k-points): 73 s on 4 vCPUs (AMD EPYC)."]}}